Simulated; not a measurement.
{"what": "the O 1s, Ti 2p and N 1s XPS lines at a defect", "defect": "O in place of N", "place": "in the electrode's outer plane at interface 1", "stack": "amorphous HfO₂ and amorphous SiO₂ between TiN(001) electrodes with 1.7 more O per nm²", "series": ["XPS lines: The electrode's outermost N site at interface 1, in a stack of amorphous HfO₂ and amorphous SiO₂ between TiN(001) electrodes with 1.7 more O per nm², by what takes it", "XPS lines: O in place of N, in a stack of amorphous HfO₂ and amorphous SiO₂ between TiN(001) electrodes with 1.7 more O per nm², by its depth"], "model": "The clean cell has 311 atoms and an area of 116 Å², with sides of 10.8 and 10.8 Å. It repeats the electrode and the oxide with no vacuum, so it's a shorted capacitor with two interfaces, whose outer planes of metal are 23.0 Å apart. The amorphous HfO₂ lies at interface 1 and reaches 12.2 Å from it, and the amorphous SiO₂ at interface 2. The electrode is 5 atomic planes of rock-salt TiN(001). It has r²SCAN's lattice. The oxide has 2 O atoms beyond its formula for each interface. So thin a glass lies partly in layers along the electrodes. The clean stack has fields of its own, which a charged defect feels: its bands fall towards the boundary between the oxides from both sides, by about 1.2 eV through the SiO₂. The learned potential PET-MAD melted the oxide and cooled it over 19 ps to its bulk's density, with springs that kept the electrode whole, the silica fully bonded and the layers from mixing. r²SCAN took the lowest of 3 such stacks, tried 56 local disturbances on it (none of the last round lowered it by over 0.06 eV), and relaxed its atoms and period. It is one model, and a real interface has many structures. A barrier comes from a straight line through the oxide's inner potentials, extended towards the metal, though in a glass they can bend. ", "method": "XPS binding energies by ΔSCF in VASP 6.6.1, with plane waves to 420 eV and PAW potentials, in the meta-GGA r²SCAN, the meta-GGA LAK and the GGA PBEsol, each self-consistent. A binding energy is the total energy with one core electron taken from one atom, less the ground state's, with the atoms held. The valence electrons relax about the hole. The hole is spherical and has no spin, and the other core electrons are frozen, so there are no multiplets, spin–orbit splittings, satellites or widths. The structures were relaxed beforehand in our DFT code's r²SCAN. The runs have the one k-point (¼, ¼, 0), 0.2 eV of Gaussian smearing and no spin. The electron goes to the Fermi level, so the cell stays neutral. The hole's periodic images are removed by this study's own model of a Gaussian charge between grounded plates, with the oxide's calculated optical permittivity. The metal's electrons screen the hole, partly on its own atom, whose gain is counted in the bands within about 1 eV of the Fermi level. Holes are made only in the metal and within about 5.5 Å of it, since in so small a cell a further one and its images can pull the oxide's conduction band down to the Fermi level. The defect has the lowest form that a search found near its site, from starts that were built by rule or proposed by learned potentials. It's named as it was built, and its bonds show what it became. Only a few of the added and near atoms have a hole. Most near ones were picked for a bond to an added atom or for the largest change of their potential in our DFT code, so they aren't typical. The Fermi level sets its charge. Its own images are removed by that model too, with the static permittivity and a charge that is fitted to the far atoms' levels. The PAW files are Hf_sv_GW, N, O, Si_GW and Ti_sv. Where mixing didn't settle, a run went on by direct minimisation, and any error from FEXCP is that first try's.", "known_errors": "Against measurements, this study's HSE06 values (r²SCAN's at metals) were off on average by 0.32 eV (28.4%) in 55 shifts of atoms at interfaces or defects (with the right sign in 50 of the 51 of 0.3 eV or more), 0.33 eV (12.1%) in 16 shifts between layers (with the right sign in 16 of the 16 of 0.3 eV or more) and 0.42 eV (42% of a typical shift of 1 eV) in 38 lines counted from another element's or from a metal's Fermi level. Our marks are 25% with nine right signs in ten for each of the first two groups, and 0.5 eV for the third. By those, the first misses. Without GeO₂'s values, whose miss led us to change Ge's PAW file, the first group was 0.29 eV (26.6%) off, and the first misses. 49 more measured values have no calculated one. A measured peak's assignment to a bonding is itself often inferred, and some were measured on another shell, as Ga's and Ge's 3d. Of the shifts in the first two groups, O's 12 were 0.50 eV (32.1%) off. As a test of the frozen core, HSE06's shifts between gas molecules were set against all-electron ΔSCF in PySCF: O 1s was, on average over 15 shifts, 0.02 eV (1%) off; Ti 2p was, in one shift, 0.29 eV (7%) too large; N 1s was, on average over 5 shifts, 0.07 eV (2%) off. The oxide's binding energies include this model's interface dipole, and are probably too high: against 18 measurements, such stacks' barriers for electrons in our DFT code's HSE06 were 0.8 eV off on average (25%) with oxidised interfaces and 1.3 eV (42%) with stoichiometric ones, mostly too low. In r²SCAN, in two stacks on Ru, a 4 × 4 mesh of k-points lowered the metal's line by 0.12 to 0.13 eV, which can be most of a metal atom's shift, and six of the oxide's by up to 0.06 eV (6% of a shift of 1 eV). In four stacks, twice the area moved eight of the oxide's lines by −0.07 to +0.12 eV. It raised most those whose hole draws part of an electron into the oxide, as happens where the barrier is low. ", "notes": ["The clean stack has fields of its own, which a charged defect feels: its bands fall towards the boundary between the oxides from both sides, by about 1.2 eV through the SiO₂. "], "conventions": "A shift is positive where the binding energy is higher, and counts from a layer's mean line in the clean stack: O 1s from that of the amorphous HfO₂ and Ti 2p and N 1s from that of the electrode. A mean line is that of the layer's regular inner atoms, with their mean initial state and the mean screening of up to three of them. In the oxide they are those 3 to 5.5 Å from the metal, which screens them more than it would a thick film, and so unevenly that this zero is uncertain by a few tenths of an eV. A shift's initial-state part is that of the core's Kohn–Sham level in the ground state, and its final-state part is the rest, which comes from how the hole is screened. Each binding energy is calculated as a difference from the same line in a gas, and put on an absolute scale by the measured O 1s at 539.9 eV in H₂O (as given in Huang, J. Chem. Theory Comput., 20, 7990, 2024), Ti 2p₃/₂ at 465.4 eV in TiCl₄ (as given in Kahk, Faraday Discuss., 236, 364, 2022) and N 1s at 405.56 eV in NH₃ (as given in Huang, J. Chem. Theory Comput., 20, 7990, 2024). A shift uses no measured value. Bader charges are our DFT code's, in r²SCAN, without the hole. Atoms keep their numbers in the clean stack. A depth counts from the plane that divides two layers, which an interface's own atoms can lie on either side of. Added atoms follow the last. A change is an atom's binding energy with the defect, less its own in the clean stack. Places in Å count from the defect's centre, with z across the layers.", "mean_lines_of_the_clean_stack": [{"line": "Ti 2p", "layer": "electrode", "inner_atoms": 13, "of_which_a_hole_counts_in_the_mean": 1, "shift_eV": "the zero", "Ti 2p₃/₂ binding energy from the Fermi level, eV": {"r²SCAN": 455.13, "LAK": 455.0, "PBEsol": 455.57}, "standard_deviation_of_their_initial_state_shifts_in_PBEsol_eV": 0.04}, {"line": "N 1s", "layer": "electrode", "inner_atoms": 13, "of_which_a_hole_counts_in_the_mean": 1, "shift_eV": "the zero", "N 1s binding energy from the Fermi level, eV": {"r²SCAN": 397.18, "LAK": 397.12, "PBEsol": 397.4}, "standard_deviation_of_their_initial_state_shifts_in_PBEsol_eV": 0.04}, {"line": "O 1s", "layer": "amorphous HfO₂", "inner_atoms": 14, "of_which_a_hole_counts_in_the_mean": 3, "shift_eV": "the zero", "O 1s binding energy from the Fermi level, eV": {"r²SCAN": 531.36, "LAK": 531.4, "PBEsol": 531.33}, "standard_deviation_of_their_initial_state_shifts_in_PBEsol_eV": 0.29, "part of the line that is screening by the other layers, in the continuum model, eV": -0.28}, {"line": "O 1s", "layer": "amorphous SiO₂", "inner_atoms": 12, "of_which_a_hole_counts_in_the_mean": 3, "shift_eV": {"r²SCAN": 1.3, "LAK": 1.36, "PBEsol": 1.25}, "O 1s binding energy from the Fermi level, eV": {"r²SCAN": 532.67, "LAK": 532.76, "PBEsol": 532.59}, "standard_deviation_of_their_initial_state_shifts_in_PBEsol_eV": 0.3, "part of the line that is screening by the other layers, in the continuum model, eV": -0.7}], "the_same_atoms_in_the_clean_stack": [{"atom": "Ti100", "place": "2.1 Å into the electrode from the electrode's outer plane at interface 1", "bonds_angstrom": {"N120": 2.081, "N89": 2.107, "N68": 2.109, "N80": 2.111, "N98": 2.114, "N90": 2.123}, "bader_charge": 1.83, "Ti 2p shift, eV": {"r²SCAN": -0.11, "LAK": -0.1, "PBEsol": -0.11}, "parts_of_PBEsol's_shift_eV": {"initial_state": -0.12, "final_state": 0.01}, "Ti 2p₃/₂ binding energy from the Fermi level, eV": {"r²SCAN": 455.02, "LAK": 454.9, "PBEsol": 455.46}}, {"atom": "N98", "place": "2.1 Å into the electrode from the electrode's outer plane at interface 1", "bonds_angstrom": {"Ti101": 2.097, "Ti104": 2.11, "Ti100": 2.114, "Ti88": 2.118, "Ti128": 2.151, "Ti76": 2.159}, "bader_charge": -1.82, "N 1s shift, eV": {"r²SCAN": 0.05, "LAK": 0.05, "PBEsol": 0.05}, "parts_of_PBEsol's_shift_eV": {"initial_state": 0.02, "final_state": 0.03}, "N 1s binding energy from the Fermi level, eV": {"r²SCAN": 397.22, "LAK": 397.16, "PBEsol": 397.44}}], "with_the_defect": [{"place": "in the electrode's outer plane at interface 1", "new_bonds_angstrom": {"Ti100–O312": 2.08, "Ti110–O312": 2.24, "Ti123–O312": 2.17, "Ti124–O312": 2.17, "Ti128–O312": 2.21}, "atoms_with_a_hole": [{"atom": "O312", "which": "added", "place": "in the electrode's outer plane at interface 1", "bonds_angstrom": {"Ti100": 2.077, "Ti123": 2.167, "Ti124": 2.171, "Ti128": 2.207, "Ti110": 2.239}, "bader_charge": -1.39, "O 1s shift, eV": {"r²SCAN": -0.6, "LAK": -0.63, "PBEsol": -0.5}, "parts_of_PBEsol's_shift_eV": {"initial_state": 0.32, "final_state": -0.82}, "O 1s binding energy from the Fermi level, eV": {"r²SCAN": 530.76, "LAK": 530.78, "PBEsol": 530.83}}, {"atom": "Ti100", "which": "bonded to the added O", "place": "2.2 Å into the electrode from the electrode's outer plane at interface 1", "bonds_angstrom": {"N68": 2.071, "O312": 2.077, "N89": 2.101, "N80": 2.11, "N98": 2.116, "N90": 2.122}, "bader_charge": 1.85, "Ti 2p shift, eV": {"r²SCAN": -0.02, "LAK": -0.02, "PBEsol": -0.01}, "parts_of_PBEsol's_shift_eV": {"initial_state": 0.03, "final_state": -0.04}, "Ti 2p₃/₂ binding energy from the Fermi level, eV": {"r²SCAN": 455.11, "LAK": 454.98, "PBEsol": 455.56}, "change_eV": {"r²SCAN": 0.09, "LAK": 0.08, "PBEsol": 0.1}, "parts_of_PBEsol's_change_eV": {"initial_state": 0.15, "final_state": -0.05}}, {"atom": "N98", "which": "2.9 Å from the defect's centre", "place": "2.1 Å into the electrode from the electrode's outer plane at interface 1", "bonds_angstrom": {"Ti101": 2.091, "Ti104": 2.111, "Ti88": 2.111, "Ti100": 2.116, "Ti128": 2.139, "Ti76": 2.167}, "bader_charge": -1.83, "N 1s shift, eV": {"r²SCAN": 0.13, "LAK": 0.13, "PBEsol": 0.13}, "parts_of_PBEsol's_shift_eV": {"initial_state": 0.09, "final_state": 0.04}, "N 1s binding energy from the Fermi level, eV": {"r²SCAN": 397.31, "LAK": 397.25, "PBEsol": 397.53}, "change_eV": {"r²SCAN": 0.08, "LAK": 0.08, "PBEsol": 0.08}, "parts_of_PBEsol's_change_eV": {"initial_state": 0.06, "final_state": 0.02}}], "near_atoms_angstrom": {"O312": [0.0, 0.0, 0.0], "Ti100": [-0.01, -0.01, -2.08], "Ti123": [2.13, 0.37, 0.08], "Ti124": [-0.48, 2.12, 0.06], "Ti128": [-2.17, -0.36, 0.17], "Ti110": [0.46, -2.19, 0.09], "O309": [-1.73, -0.49, 2.19], "N89": [2.05, 0.42, -2.0], "N98": [-2.08, -0.41, -1.97], "N80": [0.4, -2.08, -1.99], "N90": [-0.44, 2.07, -2.0], "O165": [-0.38, 2.06, 2.09], "N105": [2.47, -1.65, 0.06], "N112": [1.63, 2.48, 0.18], "N108": [-1.66, -2.49, 0.16], "O219": [2.09, 0.48, 2.1], "N121": [-2.53, 1.65, 0.09]}, "PBEsol's initial-state changes of the near atoms' lines, with no hole, eV": {"Ti100 2p": 0.15, "Ti123 2p": 0.05, "Ti124 2p": 0.12, "Ti128 2p": 0.07, "Ti110 2p": 0.05, "O309 1s": 0.06, "N89 1s": 0.04, "N98 1s": 0.06, "N80 1s": 0.05, "N90 1s": 0.06, "O165 1s": 0.07, "N105 1s": 0.01, "N112 1s": 0.02, "N108 1s": 0.01, "O219 1s": 0.07, "N121 1s": 0.03}}], "agreement_of_the_functionals_on_the_changes": {"margin": 0.1, "all methods": {"on_each_atom's_sign": {"agree": 0, "disagree": 0, "too_close_to_tell": 2}, "on_each_pair's_order": {"agree": 0, "disagree": 0, "too_close_to_tell": 1}}, "LAK against r²SCAN": {"on_each_atom's_sign": {"agree": 0, "disagree": 0, "too_close_to_tell": 2}, "on_each_pair's_order": {"agree": 0, "disagree": 0, "too_close_to_tell": 1}, "mean_difference": -0.005, "mean_absolute_difference_as_percent_of_the_mean_size": null, "mean_absolute_difference_in_changes_between_atoms_as_percent_of_their_mean_size": null}, "PBEsol against r²SCAN": {"on_each_atom's_sign": {"agree": 0, "disagree": 0, "too_close_to_tell": 2}, "on_each_pair's_order": {"agree": 0, "disagree": 0, "too_close_to_tell": 1}, "mean_difference": 0.005, "mean_absolute_difference_as_percent_of_the_mean_size": null, "mean_absolute_difference_in_changes_between_atoms_as_percent_of_their_mean_size": null}}, "median minutes for one hole on 32 CPUs, with each functional starting from the last one's orbitals": {"PBEsol": 22.3, "r²SCAN": 12.9, "LAK": 12.9}, "run_times": ["single points of the ground state in VASP, in PBEsol, then r²SCAN, then LAK, 2 runs (311 atoms): 2,135 to 3,569 s each on 32 vCPUs (AMD EPYC).", "single points with a core hole in VASP, in PBEsol, then r²SCAN, then LAK, 13 runs (311 atoms): 1,984 to 6,533 s each on 32 vCPUs (AMD EPYC, Intel Xeon)."]}